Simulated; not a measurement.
{"formula": "Ti4Mn3Au", "space_group": "P4/mmm", "property": "electric field gradients and quadrupole couplings", "method": {"name": "r²SCAN", "program": "dft", "known_error": "These runs use the DFT code's usual PAW data, as the ground state did."}, "notes": ["The gradients are for atoms at rest. Vzz is the tensor's principal value of largest size. A coupling is the size of eQVzz/h, for the isotope's tabulated quadrupole moment Q (Stone, IAEA, INDC(NDS)-0833, 2021). A site's number counts its element's sites in the structure's order.", "Spin–orbit coupling is left out, which can move the gradients at and beside Au. In our tests it moved some heavy elements' by next to nothing, and Bi's in Bi₂Se₃ by over half.", "The gradients are those of the magnetic state, whose order, uneven filling of the orbitals or slight distortion can give a site a gradient or an asymmetry that the structure's symmetry forbids. Where it makes a site's atoms differ, the largest is given. An NQR line leaves out the hyperfine field of that order, which would split it.", "The remaining notes are on the crystal's structure and ground state.", "r²SCAN can give a metal moments that are too large, or that the real one lacks, and can choose the wrong order."], "values": {"sites": {"Ti1": {"Vzz_1e21_V_per_m2": -0.11, "asymmetry": 0.0, "isotope": "49Ti", "quadrupole_coupling_size_MHz": 0.628, "highest_NQR_line_MHz": 0.135}, "Ti2": {"Vzz_1e21_V_per_m2": 1.03, "asymmetry": 0.0, "isotope": "49Ti", "quadrupole_coupling_size_MHz": 6.18, "highest_NQR_line_MHz": 1.32}, "Mn1": {"Vzz_1e21_V_per_m2": -1.32, "asymmetry": 0.0, "isotope": "55Mn", "quadrupole_coupling_size_MHz": 10.5, "highest_NQR_line_MHz": 3.15}, "Mn2": {"Vzz_1e21_V_per_m2": 2.35, "asymmetry": 0.0, "isotope": "55Mn", "quadrupole_coupling_size_MHz": 18.7, "highest_NQR_line_MHz": 5.61}, "Au": {"Vzz_1e21_V_per_m2": -18.2, "asymmetry": 0.0, "Vzz_axis": "along c", "isotope": "197Au", "quadrupole_coupling_size_MHz": 241, "highest_NQR_line_MHz": 120}}}, "structure": {"cell": {"a": 3.021, "c": 12.671}, "sites": [["Ti", "2g", 0, 0, 0.1282], ["Ti", "2g", 0, 0, 0.3523], ["Mn", "1c", 0.5, 0.5, 0], ["Mn", "2h", 0.5, 0.5, 0.2444], ["Au", "1d", 0.5, 0.5, 0.5]], "relaxed_in": "r²SCAN", "starting_structure": "a guess, made by putting other elements into another crystal's structure, and relaxing or resizing it with learned potentials"}, "ground_state": {"method": "r²SCAN", "program": "dft", "energy_above_hull_meV_per_atom": null, "magnetic_order": "ferrimagnetic"}, "notes_on_the_results": {"notes": ["By Löwdin's projections in the DFT code, Au's d orbitals hold 9.59 electrons, and dxy + dx²−y² − (dxz + dyz)/2 − dz² is +0.02, with z along the axis of Vzz. These counts move charge from anions to cations, so they compare only between sites with like neighbours, and to about 0.03 electron. A positive imbalance makes Vzz more positive, but uneven p orbitals, which aren't counted, often outweigh it.", "The gradient at Au is less sure than the known error says. Those of linear gold(I) were 11 to 38% too small, and those of square-planar gold(III) up to 1.9 mm/s off, most of all where the measured one is near zero.", "At Ti1, Ti2, Mn1 and Mn2, a coarser mesh of k-points may change the gradient by up to a quarter, or by 0.04 × 10²¹ V/m² where it is small.", "The remaining notes are on the crystal's structure and ground state.", "We don't give the energy above the hull, which is in doubt."]}, "run_times": {"this_property": ["r²SCAN single point with electric field gradients (8 atoms, 3,528 k-points, spin-polarised): 58 s on 16 vCPUs (Intel Xeon).", "r²SCAN single point with electric field gradients on a coarser k-mesh as a check (8 atoms, 1,734 k-points, spin-polarised): 2.7 min on 4 vCPUs (Intel Xeon).", "r²SCAN single point (8 atoms, 768 k-points, spin-polarised): 1.7 min on 4 vCPUs (AMD EPYC).", "Together these used 33 vCPU-minutes."]}}